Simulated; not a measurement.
{"formula": "Fr2NaYbF6", "space_group": "Fm-3m", "property": "magnetic ground state among collinear orders", "method": {"name": "r²SCAN", "program": "dft", "known_error": "On compounds of Ce, Yb and the actinides in our tests, it told rightly whether a magnet has a net moment or is an antiferromagnet in 29 of 41, and gave moments to 30 of 43 that have no magnetic order."}, "notes": ["The moments are spins alone, and a site's is that within a sphere whose radius is about 0.4 of its atom's shortest bond.", "The values with spin–orbit coupling rest on a further run, with no atom moved and the spins started along c. All the others leave it out.", "Nearly all the compounds of Fr from which the hull is built are copies of like elements' compounds, so a missing competing phase is likelier than usual.", "r²SCAN binds trivalent Yb too weakly, by about 0.6 eV for each Yb atom beyond its usual error, and divalent YbCl₂ by 0.4, in our tests against measurement. It also puts Yb's filled 4f levels too high, which narrows the gap of a compound of divalent Yb or closes it.", "Beside the open 4f shell of trivalent Ce, Eu or Yb, the gap in r²SCAN usually opens at the 4f levels, and was 4 to 8 times too narrow in our tests on five oxides.", "With spin–orbit coupling a gap in r²SCAN is usually too narrow, so it needn't be nearer the real one than the gap without."], "caution": "Some of these results are doubtful; see the notes after them.", "structure": {"cell": {"a": 9.098}, "sites": [["Fr", "8c", 0.25, 0.25, 0.25], ["Na", "4a", 0, 0, 0], ["Yb", "4b", 0.5, 0.5, 0.5], ["F", "24e", 0.2633, 0, 0]], "relaxed_in": "r²SCAN", "starting_structure": "a guess, made by putting other elements into another crystal's structure, with its cell estimated from like compounds, by learned potentials and a fit to DFT's volumes"}, "values": {"magnetic_order": "ferromagnetic", "kind_of_order_is_decided_in_this_method": false, "net_moment_μB_per_formula_unit": 1.0, "magnetisation_T": 0.062, "site_moments_μB": {"Yb": 0.96}, "with_spin_orbit": {"sizes_of_spin_moments_μB": {"Yb": 0.88}, "net_spin_moment_μB_per_formula_unit": 0.92}, "without_it_on_the_same_k_points": {"sizes_of_spin_moments_μB": {"Yb": 0.96}, "net_spin_moment_μB_per_formula_unit": 1.0}, "list_of_orders_from_another_structure_or_filling": [{"order": "spins opposed in half of the Yb–Yb pairs at 6.43 Å", "energy_meV_per_magnetic_atom": 0.0}, {"order": "parallel spins", "energy_meV_per_magnetic_atom": 0}, {"order": "spins opposed in 2/3 of the Yb–Yb pairs at 6.43 Å", "energy_meV_per_magnetic_atom": 6.3}]}, "ground_state": {"method": "r²SCAN", "program": "dft", "energy_above_hull_meV_per_atom": 0}, "notes_on_the_results": {"notes": ["Opposed spins lay about as low or lower in the rougher runs, and that order may not have been relaxed in the structure by which parallel spins then gained, so the kind of order isn't decided.", "By their coarse meshes of k-points, the list's energies can be several meV off.", "The runs in the list of orders had another structure, spin state or filling of the orbitals than the ground state, so their energies don't measure the coupling of its spins.", "This is the lowest state found from 11 collinear starts. The list's distances and energies, per Yb, are from rougher runs with fewer k-points, on one structure close to the final one. With the two compared states relaxed and with the full k-points, the best other state lies 0.9 meV per Yb higher.", "Parallel spins gain 531 meV per Yb on leaving the crystal's symmetry, under which the electrons share a degenerate level's orbitals equally. That comes from filling some of those orbitals rather than others, together with the distortion, and mostly from the filling if the atoms hardly move.", "Spin–orbit coupling, which the search of orders leaves out, splits an f shell's levels by itself, so the real crystal may gain nothing by distorting.", "A distortion to a lower symmetry strains the crystal by up to 0.2% and shifts atoms by up to 0.01 Å, which is averaged out in the structure that is given."]}}